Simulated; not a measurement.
{"formula": "Sr2SiSe2S2", "space_group": "P2_1/m", "property": "electronic permittivity and Born charges", "method": {"name": "HSE06 perturbation theory, with the ions held, on the structure from r²SCAN+rVV10", "program": "dft", "known_error": "In our tests of HSE06 on 19 crystals without moments, the electronic permittivity was typically 2% from the measured one, and at worst 35% too low."}, "notes": ["The indices and the reflectance, at normal incidence, hold well below the gap and above the vibrations, and the polarisability is by Clausius and Mossotti's relation. A single permittivity is a mean over directions, and the single index and the reflectance follow from the mean electronic permittivity. The principal indices are listed lowest first, and the birefringence is their spread.", "Tensors have x along a and y in the plane of a and b, and a Born tensor is that of the atom at its site's listed position, with a row for each direction of the field. An element's sites are numbered in the structure's order.", "The structure's stability wasn't tested in HSE06.", "The remaining notes are on the crystal's structure and ground state.", "The gap in r²SCAN+rVV10 is typically 20 to 30% too narrow, by our tests."], "caution": "Some of these results are doubtful; see the notes after them.", "structure": {"cell": {"a": 6.773, "b": 6.647, "c": 8.355, "beta": 108.03}, "sites": [["Sr", "2e", 0.219, 0.25, 0.0514], ["Sr", "2e", 0.2517, 0.25, 0.5631], ["Si", "2e", 0.7838, 0.25, 0.2013], ["Se", "2e", 0.591, 0.25, 0.3802], ["Se", "2e", 0.6127, 0.25, 0.9221], ["S", "4f", 0.0112, 0.5011, 0.7425]], "relaxed_in": "r²SCAN+rVV10", "starting_structure": "a guess, made by putting other elements into another crystal's structure, and relaxing or resizing it with learned potentials"}, "values": {"electronic_permittivity": 4.75, "refractive_index": 2.18, "principal_refractive_indices": [2.167, 2.172, 2.197], "birefringence": 0.03, "reflectance_below_the_gap": 0.138, "electronic_polarisability_Å3_per_formula_unit": 23.7, "electronic_permittivity_tensor": [[4.74, 0, -0.05], [0, 4.7, 0], [-0.05, 0, 4.8]], "born_charges_e": [{"site": "Sr1", "mean": 2.4, "tensor": [[2.7, 0, -0.24], [0, 2.48, 0], [-0.02, 0, 2.03]]}, {"site": "Sr2", "mean": 2.75, "tensor": [[2.48, 0, 0.18], [0, 2.61, 0], [-0.06, 0, 3.16]]}, {"site": "Si", "mean": 2.47, "tensor": [[2.52, 0, -0.14], [0, 2.16, 0], [-0.16, 0, 2.73]]}, {"site": "Se1", "mean": -1.98, "tensor": [[-2.45, 0, 0.68], [0, -1.53, 0], [0.79, 0, -1.97]]}, {"site": "Se2", "mean": -1.88, "tensor": [[-1.62, 0, -0.36], [0, -1.5, 0], [-0.49, 0, -2.5]]}, {"site": "S", "mean": -1.88, "tensor": [[-1.81, -0.11, -0.06], [-0.14, -2.11, -0.1], [-0.03, -0.03, -1.72]]}]}, "ground_state": {"method": "r²SCAN+rVV10", "program": "dft", "energy_above_hull_meV_per_atom": 0, "magnetic_order": "none"}, "notes_on_the_results": {"notes": ["Those differ slightly, which adds to the error of any difference between the runs, and can by itself fail a check.", "The field's k-mesh was a little too coarse. So HSE06's response is corrected by two thirds of the change that r²SCAN shows from that mesh to a converged one, since HSE06's electronic permittivity changed by about that share in our tests. Uncorrected, the mean electronic permittivity is 4.65."]}, "run_times": {"this_property": ["HSE06 single point (14 atoms, 12 k-points): 9 s on 16 vCPUs (AMD EPYC).", "HSE06 DFPT permittivity and Born charges with their ground state (14 atoms, 12 k-points): 12 min on 16 vCPUs (AMD EPYC).", "r²SCAN DFPT permittivity and Born charges with their ground state (14 atoms, 12 k-points): 43 s on 16 vCPUs (AMD EPYC).", "r²SCAN DFPT permittivity and Born charges with their ground state (14 atoms, 24 k-points, further k-points of its own for the field's response): 23 s on 16 vCPUs (AMD EPYC).", "Together these used 3.5 vCPU-hours."]}}